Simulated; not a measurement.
{"formula": "Sr2Mg3Au2", "space_group": "C2/m", "property": "Mössbauer parameters", "of": {"nucleus": "197Au"}, "method": {"name": "r²SCAN", "program": "dft", "known_error": "Those of linear gold(I) were 11 to 38% too small, and those of square-planar gold(III) up to 1.9 mm/s off, most of all where the measured one is near zero."}, "notes": ["Spin–orbit coupling is left out, which can move the gradients at and beside Au. In our tests it moved some heavy elements' by next to nothing, and Bi's in Bi₂Se₃ by over half.", "The line was fitted to shifts from −1.47 to +2.45 mm/s, so one outside that range may be further off."], "structure": {"cell": {"a": 11.467, "b": 4.442, "c": 8.05, "beta": 116.13}, "sites": [["Sr", "4i", 0.3621, 0, 0.2199], ["Mg", "2a", 0, 0, 0], ["Mg", "4i", 0.145, 0, 0.4325], ["Au", "4i", 0.355, 0, 0.7875]], "relaxed_in": "r²SCAN", "starting_structure": "a calculated one from the Alexandria database"}, "values": {"sites": {"Au": {"isomer_shift_mm_per_s": null, "quadrupole_splitting_mm_per_s": 1.71, "Vzz_1e21_V_per_m2": 15.5, "asymmetry": 0.49, "Vzz_axis": "along a"}}}, "ground_state": {"method": "r²SCAN", "program": "dft", "energy_above_hull_meV_per_atom": 16, "magnetic_order": "none"}, "notes_on_the_results": {"notes": ["The parameters are for atoms at rest. Velocities are for the γ ray of 77.3 keV. The splitting has the sign of eQVzz, for the ground level's tabulated quadrupole moment Q of +547 mb (Stone, IAEA, INDC(NDS)-0833, 2021).", "At Au the isomer shift comes out as +5.90 mm/s.", "By Löwdin's projections in the DFT code, Au's d orbitals hold 9.76 electrons, and dxy + dx²−y² − (dxz + dyz)/2 − dz² is +0.01, with z along the axis of Vzz. These counts move charge from anions to cations, so they compare only between sites with like neighbours, and to about 0.03 electron. A positive imbalance makes Vzz more positive, but uneven p orbitals, which aren't counted, often outweigh it.", "The isomer shift is against a source in Pt, from the density at the nucleus by a straight line that is fitted to the measured shifts of 12 sites. It misses those by nearly a fifth of their range, so the shift isn't given as a value."]}, "run_times": {"this_property": ["r²SCAN single point with electric field gradients (7 atoms, 2,112 k-points): 29 s on 16 vCPUs (Intel Xeon).", "r²SCAN single point with electric field gradients on a coarser k-mesh as a check (7 atoms, 1,120 k-points): 2.2 min on 4 vCPUs (Intel Xeon).", "r²SCAN single point (7 atoms, 480 k-points): 11 s on 16 vCPUs (AMD EPYC).", "Together these used 20 vCPU-minutes."]}}